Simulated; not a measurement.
{"formula": "Cs2RuO3", "space_group": "P-62c", "property": "Bader charges", "method": {"name": "r²SCAN+rVV10, with Bader's analysis of the density", "program": "our DFT code", "known_error": "In our tests on over 100 crystals, our DFT code's and VASP's mean charges of an element differed by 0.01 e in the median, and by about 0.3 e at most, in perchlorates, where our DFT code's match a calculation with all the electrons."}, "notes": ["A Bader charge is not an oxidation state: in a salt it's usually smaller, and in an alloy it also counts how the atoms share the space.", "Our own script averages the atoms' charges, and gives any maximum of the density on a bond between two like atoms of a non-metal or metalloid to those atoms.", "The remaining notes are on the crystal's structure and ground state.", "Without a U, the gap in r²SCAN+rVV10 of a compound with moments on an open d shell can be several times too narrow.", "r²SCAN+rVV10 can choose the wrong magnetic order, or give one to a crystal that really has none."], "caution": "The crystal's structure or ground state is in some doubt; see the notes after the results.", "structure": {"cell": {"a": 6.787, "c": 8.014}, "sites": [["Cs", "2a", 0, 0, 0], ["Cs", "2c", "1/3", "2/3", 0.25], ["Ru", "2d", "2/3", "1/3", 0.25], ["O", "6h", 0.3719, 0.1347, 0.25]], "relaxed_in": "r²SCAN+rVV10", "starting_structure": "a calculated one, made by putting other elements into a structure from the Materials Project or the Crystallography Open Database and relaxing it with the learned potential PET-OMat"}, "values": {"mean_charges_e": {"Cs": 0.86, "Ru": 1.34, "O": -1.02}, "mean_basin_volumes_Å3": {"Cs": 38.2, "Ru": 25.0, "O": 19.5}}, "ground_state": {"method": "r²SCAN+rVV10", "program": "our DFT code", "energy_above_hull_meV_per_atom": 25, "magnetic_order": "antiferromagnetic"}, "notes_on_the_results": {"notes": ["The remaining notes are on the crystal's structure and ground state.", "The ground state leaves out spin–orbit coupling, which is strong on Ru, and can change or remove the moments, and with them the order and any gap."]}, "run_times": {"this_property": ["Our DFT code, r²SCAN+rVV10 single point with Bader charges (12 atoms, 180 k-points, spin-polarised): 22 s on 16 vCPUs (AMD EPYC)."]}}